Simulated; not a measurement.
{"formula": "ThP2O7", "space_group": "Pa-3", "property": "elastic stiffness", "method": {"name": "r²SCAN, from the stresses under strains of about 1% with the atoms relaxed, at 0 K", "program": "dft", "known_error": "In our tests of r²SCAN on semiconductors and insulators without moments, the bulk modulus was typically 6% from the measured one (167 crystals), and the shear modulus 4%, mostly too high (57)."}, "notes": ["The constants are the independent ones, in Voigt's notation.", "The first three moduli are a polycrystal's, as Hill's means of Reuss's and Voigt's bounds, and they give the sound speeds and the Debye temperature. The hydrostatic bulk modulus is a single crystal's, in the limit of zero pressure. The minimum conductivity is Cahill's estimate of what vibrations alone would carry in the same solid fully disordered, at high temperature, and isn't the crystal's.", "An elastically stable crystal can still have unstable vibrations.", "The values leave out spin–orbit coupling.", "The remaining notes are on the crystal's structure and ground state.", "A real form can lie above another if it is made at high pressure or temperature. DFT can also misrank two forms, as r²SCAN puts rutile above anatase, and hcp Co above bcc.", "The gap in r²SCAN is typically 20 to 30% too narrow, by our tests."], "structure": {"cell": {"a": 8.983}, "sites": [["Th", "4a", 0, 0, 0], ["P", "8c", 0.3988, 0.3988, 0.3988], ["O", "4b", 0.5, 0.5, 0.5], ["O", "24d", 0.0557, 0.7392, 0.4291]], "relaxed_in": "r²SCAN", "starting_structure": "a calculated one from the Materials Project"}, "values": {"bulk_modulus_GPa": 114, "shear_modulus_GPa": 30.1, "young_modulus_GPa": 83.0, "poisson_ratio": 0.38, "elastically_stable": true, "elastic_constants_GPa": {"C11": 176, "C12": 82.8, "C44": 22.4}, "density_g_per_cm3": 3.72, "hydrostatic_bulk_modulus_GPa": 114, "bulk_modulus_bounds_GPa": [114, 114], "shear_modulus_bounds_GPa": [28.2, 32.0], "universal_anisotropy_index": 0.67, "bulk_over_shear_modulus": 3.78, "young_moduli_along_x_y_z_GPa": [123, 123, 123], "linear_compressibilities_along_x_y_z_per_TPa": [2.93, 2.93, 2.93], "longitudinal_sound_speed_km_per_s": 6.43, "transverse_sound_speed_km_per_s": 2.85, "mean_sound_speed_km_per_s": 3.21, "debye_temperature_K": 364, "minimum_lattice_thermal_conductivity_W_per_m_K": 0.98}, "measured": ["Measured: density 4.06 g/cm³ (α, cubic, powder)."], "ground_state": {"method": "r²SCAN", "program": "dft", "energy_above_hull_meV_per_atom": 19, "magnetic_order": "none"}, "notes_on_the_results": {"notes": ["The remaining notes are on the crystal's structure and ground state.", "Another structure of this formula, one built by analogy with a form of UP₂O₇, in space group P2_12_12_1, lies 7 meV per atom below the crystal."]}, "run_times": {"this_property": ["r²SCAN relaxation in a fixed cell for the elastic constants, 3 runs (40 atoms, 32 k-points): from 14 s (2 steps) to 65 s (5 steps) on 16 vCPUs (AMD EPYC), summing to 2.2 min."]}}